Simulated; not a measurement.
{"formula": "Cu7PS6", "space_group": "P2_13", "property": "spin–orbit splittings at the band edges", "method": {"name": "r²SCAN with spin–orbit coupling", "program": "dft", "known_error": "In our tests on 11 semiconductors with no atom heavier than tellurium, r²SCAN's split-off energies were typically 5% under the measured ones (in Carrier and Wei, arXiv:cond-mat/0403409), while its gaps are usually too narrow, and its spin splittings have had only one test against measurement (Sakano et al., arXiv:1205.3005)."}, "notes": ["The bands, and so the gap, were made self-consistent with spin–orbit coupling, with no atom moved.", "The remaining notes are on the crystal's structure and ground state.", "r²SCAN puts Cu's and Ag's filled d levels too high, so such a compound's gap is typically 0.6 to 1.1 eV too narrow, and can close."], "structure": {"cell": {"a": 9.614}, "sites": [["Cu", "4a", 0.1095, 0.1095, 0.1095], ["Cu", "12b", 0.0133, 0.3446, 0.3238], ["Cu", "12b", 0.0251, 0.7663, 0.7464], ["P", "4a", 0.4948, 0.4948, 0.4948], ["S", "4a", 0.2402, 0.2402, 0.2402], ["S", "4a", 0.6192, 0.6192, 0.6192], ["S", "4a", 0.9811, 0.9811, 0.9811], ["S", "12b", 0.1198, 0.6377, 0.1175]], "relaxed_in": "r²SCAN", "starting_structure": "a calculated one from the Materials Project"}, "values": {"r²SCAN_gap_without_the_coupling_eV": 1.09, "r²SCAN_gap_with_the_coupling_eV": 1.05, "valence_top_at": "Γ", "conduction_bottom_at": "Γ", "valence_spin_splitting_meV": 0, "valence_spin_splitting_coefficient_α_eV_Å": "under 0.05", "conduction_spin_splitting_meV": 0, "conduction_spin_splitting_coefficient_α_eV_Å": "under 0.05"}, "ground_state": {"method": "r²SCAN", "program": "dft", "energy_above_hull_meV_per_atom": 46, "magnetic_order": "none"}, "notes_on_the_results": {"notes": ["Without the coupling, neither edge is a threefold level that lies clear of the other bands, so no split-off energy is given.", "Spins at the valence edge: the band's two branches lie within 1 meV of each other. Near Γ they have no splitting that is linear in k, or one with a coefficient under 0.05 eV Å. The fit gives about 0.038, which is too small to be resolved here.", "Spins at the conduction edge: the band's two branches lie within 1 meV of each other. Near Γ they have no splitting that is linear in k, or one with a coefficient under 0.05 eV Å."]}, "run_times": {"this_property": ["r²SCAN+SOC single point with band energies (56 atoms, 3×3×3 k-mesh, with a search for the band edges over many further k-points): 9.2 min on 16 vCPUs (AMD EPYC)."]}}